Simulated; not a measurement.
{"formula": "LiNO3", "space_group": "R-3c", "property": "electronic permittivity and Born charges", "method": {"name": "HSE06 perturbation theory, with the ions held, on the structure from r²SCAN", "program": "dft", "known_error": "In our tests of HSE06 on 19 crystals without moments, the electronic permittivity was typically 2% from the measured one, and at worst 35% too low."}, "notes": ["The indices and the reflectance, at normal incidence, hold well below the gap and above the vibrations, and the polarisability is by Clausius and Mossotti's relation. A single permittivity is a mean over directions, and the single index and the reflectance follow from the mean electronic permittivity. The principal indices are listed lowest first, and the birefringence is their spread.", "Tensors have x along a and y in the plane of a and b, and a Born tensor is that of the atom at its site's listed position, with a row for each direction of the field.", "The structure's stability wasn't tested in HSE06.", "The remaining notes are on the crystal's structure and ground state.", "The gap in r²SCAN is typically 20 to 30% too narrow, by our tests."], "structure": {"cell": {"a": 4.676, "c": 14.959}, "sites": [["Li", "6b", 0, 0, 0], ["N", "6a", 0, 0, 0.25], ["O", "18e", 0.2675, 0, 0.25]], "relaxed_in": "r²SCAN", "starting_structure": "a calculated one from the Materials Project"}, "values": {"electronic_permittivity": 2.52, "refractive_index": 1.59, "principal_refractive_indices": [1.405, 1.671, 1.671], "birefringence": 0.265, "reflectance_below_the_gap": 0.051, "electronic_polarisability_Å3_per_formula_unit": 3.79, "electronic_permittivity_tensor": [[2.79, 0, 0], [0, 2.79, 0], [0, 0, 1.97]], "born_charges_e": [{"site": "Li", "mean": 1.23, "tensor": [[1.3, 0.25, 0], [-0.25, 1.3, 0], [0, 0, 1.09]]}, {"site": "N", "mean": 2.08, "tensor": [[2.98, 0, 0], [0, 2.98, 0], [0, 0, 0.28]]}, {"site": "O", "mean": -1.1, "tensor": [[-2.05, 0, 0], [0, -0.8, -0.1], [0, -0.06, -0.46]]}]}, "measured": ["The measured refractive index is 1.429, for light polarised along c, on a powder (Swanson et al., NBS Circular 539, 1957).", "The measured refractive index is 1.729, for light polarised in the basal plane, on a powder (Swanson et al., NBS Circular 539, 1957).", "An index that is measured with visible or near-infrared light lies above its long-wavelength limit, and the more so the nearer the light is to the gap.", "Measured: refractive index 1.737 (trigonal, at 589 nm, greatest principal value).", "Measured: refractive index 1.435 (trigonal, at 589 nm, least principal value)."], "ground_state": {"method": "r²SCAN", "program": "dft", "energy_above_hull_meV_per_atom": 0, "magnetic_order": "none"}, "run_times": {"this_property": ["HSE06 single point (10 atoms, 25 k-points): 3 s on 16 vCPUs (Intel Xeon).", "HSE06 DFPT permittivity and Born charges with their ground state (10 atoms, 25 k-points, further k-points of its own for the field's response): 11 s on 16 vCPUs (Intel Xeon).", "Together these used 3.7 vCPU-minutes."]}}